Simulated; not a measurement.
{"step": "Ir(MeCp)(chd)* → Ir(cyclo[CH2CHCHCHCHCH])(MeCp)* + H*", "covered_by": "O*, 8 in the cell, or 5.0 a nm²", "abbreviations": {"MeCp": "methylcyclopentadienyl, C6H7", "chd": "1,3-cyclohexadiene, C6H8"}, "face": "Ir(111)", "about": "Part of a network of reactions for the thermal atomic layer deposition of Ir on itself. The slab was cut from the crystal at rev-vdW-DF2's lattice (a = 3.859 Å), and is 11.1 Å thick, with its lowest 67% of atoms held. In rev-vdW-DF2's tests of this slab with Cl, CO and an adatom, a finer k-mesh than the energies' moved an energy of adsorption by up to 0.02 eV (1.0%), a wider cell (where the site was the same) by 0.05 eV (2.3%), and more held layers by 0.06 eV (2.9%), where the percentages are of those energies' mean size.", "method": "Plane-wave PAW DFT in our DFT code. rev-vdW-DF2 made the structures and vibrations, from starts that learned potentials proposed, and r²SCAN+rVV10, optB88-vdW and RPBE are single points on those structures. optB88-vdW is close kin to rev-vdW-DF2, so their agreement shows little. RPBE has no dispersion, so it binds large fragments too weakly, to the slab and to each other. A star marks what is adsorbed. Energies are electronic, with no zero-point energy unless they say so. PET-MAD ran with D3 dispersion. The slab is Ir150, with its lowest 100 atoms held, in a cell of 1.61 nm² by 32.5 Å, with a dipole correction. Its k-mesh is 2×2 shifted for structures and 3×3 shifted for energies, which are extrapolated from a Gaussian smearing of 0.2 eV. Each energy had a search for lower electronic states. rev-vdW-DF2's also tested for a magnet, and the other methods have spin only where it found one. In a bond or a structure the slab's atoms are marked (s) and the layer's (l), and z is from the slab's highest atom under the layer alone. Atoms count as bonded within 1.22 times the sum of their covalent radii plus 0.1 Å, and hollows of different stacking aren't told apart. Wavenumbers are with the slab held still, so by the reduced mass the stretch of a bond to one of its atoms is too low, by up to about half where that atom is much the lighter. The layer is held still too, so the stretch of a heavy atom's bond to one of its light atoms can be several times too low. The layer's copies are spectators, and whatever the equation names is added to them. Every structure has that same count, which stay whole on the slab but are arranged anew, and its energy is taken against the layer alone, as its own search arranged it, which needn't be the lowest way. What is added can squeeze the spectators into the rest of a small cell, which can cost more than on a wide face at this coverage. Only a metal atom that is added, bare or in a complex, may bond to spectators, and not if one of its ligands is their like. Any other bond to one counts as another species, and so as another step. Whether such a layer would form, or last at a process's temperature, isn't tested here. Each reactant and product is at its lowest found, in a cell of its own with the whole layer. But Ir(MeCp)(chd)* was sought by landing the free molecule, so a lower form may lie behind a barrier. A path may pass through such a form, and the values still count from the given one.", "the_layer_alone_in_rev-vdW-DF2": {"copies_by_their_bonds": {"O to 3 Ir": 8}}, "search": "The learned potential PET-MAD began 18 scans and 40 guesses with the bonds half made, tried tops in 64 further arrangements of the spectators, and refined the lowest. DFT tried 3 of its lowest paths, and a lower one may exist. Moves between sites, of the spectators too, are taken to be faster than the step.", "known_errors": ["Against 15 barriers of small molecules on Ru, Rh, Ir and NiAl, derived from measurements (three are those of functionals that match molecular beams, one of them RPBE), the mean absolute error was 0.41 eV (46% of the mean size) in rev-vdW-DF2, 0.50 (55%) in r²SCAN+rVV10, 0.35 (39%) in optB88-vdW and 0.16 (18%) in RPBE. On average rev-vdW-DF2 put the 7 from the gas 0.56 eV (77%) too low, the 5 splittings on the surface 0.29 eV (31%) too low and the 3 recombinations 0.28 eV (22%) too high. In rev-vdW-DF2, 29 differences between them of over 0.2 eV (0.87 on average) were 58% off, and 86% had the right sign. So rev-vdW-DF2 missed our pass mark (0.2 eV and 25%, with differences under 50% off and 85% right in sign). RPBE met it. Trends between faces are barely tested. No measured case had a halogen, a precursor or a large ligand, or was on Mo or a silicide.", "In all 26 whole reactions that were checked against tabulated enthalpies (of metal halides, carbonyls and RuO₄), all four methods put the way from the gaseous precursor to the film too far uphill, by a mean 1.6 to 1.9 eV a molecule (47% to 57% of the mean size). Their spread doesn't show this error, and how it's shared among the steps is unknown.", "That check is of clean faces. Among spectators only two values were checked, water's binding among O on Ru and CO's barrier to burning among O on Rh (with 0.44 of a layer, against the measured 0.5), and the mean absolute error was 0.18 eV (20% of the mean size) in rev-vdW-DF2, 0.33 (37%) in r²SCAN+rVV10, 0.18 (21%) in optB88-vdW and 0.27 (30%) in RPBE. These are too few for a pass.", "A lower arrangement may exist. A fragment that is no step's reactant has seldom had such a start.", "Of 161 random states and tops on covered faces, a search twice as long from another seed found one lower by over 0.1 eV for 29 (18%), by 1.12 eV at most, and only a higher one for 25. It found one for 1 of the 2 that had none.", "In 14 random cases with no spin in the narrower cells, VASP's r²SCAN+rVV10 gave the saddles' heights over their two ends within 0.008 eV of this program's on average (1.0% of their mean size), and 0.04 eV at worst."], "outcome": "The top is a saddle that was converged on DFT's forces, with a negative curvature along its mode. DFT relaxations from its two sides gave the structures before and after it. Those could stop at 0.05 eV/Å, so either may be a shelf and no true minimum.", "top_above_the_reactants_eV": {"covered": {"rev-vdW-DF2": 0.39, "r²SCAN+rVV10": 0.47, "optB88-vdW": 0.38, "RPBE": 0.03, "range": "0.44 eV, 139% of their mean size (0.09 eV without RPBE)"}, "clean": {"rev-vdW-DF2": 0.49, "r²SCAN+rVV10": 0.63, "optB88-vdW": 0.49, "RPBE": 0.03}}, "top_above_the_free_molecule_eV": {"covered": {"rev-vdW-DF2": -0.99, "r²SCAN+rVV10": -1.26, "optB88-vdW": -1.14, "RPBE": 0.36, "range": "1.62 eV, 173% of their mean size (0.27 eV without RPBE)", "signs": "differ, but only by RPBE's"}, "clean": {"rev-vdW-DF2": -0.69, "r²SCAN+rVV10": -0.94, "optB88-vdW": -0.78, "RPBE": 0.57}}, "rise_of_the_top_from_the_clean_face_eV": {"rev-vdW-DF2": -0.3, "r²SCAN+rVV10": -0.32, "optB88-vdW": -0.36, "RPBE": -0.2, "range": "0.16 eV, 54% of their mean size (0.06 eV without RPBE)", "signs": "agree"}, "rates": {"about": "By transition-state theory, at kT/h over the highest in free energy of the top and the two sides, with no tunnelling, diffusion or count of equivalent paths. Where two fragments meet, a constant is per site, and is to be multiplied by both coverages. The adsorbate's atoms vibrate harmonically on a rigid slab, with imaginary modes and those under 50 cm⁻¹ raised to that, which understates the entropy of what is loosely bound. They leave out the layer's own vibrations and the entropy of its arrangements. The products apart have no energy here, so no rise to them is counted.", "°C": [200, 300, 400], "forward": {"rev-vdW-DF2_zero_point_change_to_the_top_eV": -0.07, "rev-vdW-DF2_prefactor_over_the_top_at_300_°C_per_s": "1.2e+13", "log10_rate_constant_per_s": {"rev-vdW-DF2": [9.7, 10.3, 10.8], "r²SCAN+rVV10": [8.8, 9.6, 10.2], "optB88-vdW": [9.8, 10.4, 10.9], "RPBE": [13.0, 13.1, 13.1], "range": [4.2, 3.5, 2.9], "range_without_RPBE": [1.0, 0.8, 0.7]}}, "from_the_gas": {"about": "Of an ideal gas that is trapped at every collision, and then either leaves or takes this step, on 15 sites a nm². It assumes a free way to where the path begins, which may be a ready hole in the layer, so the real chance may be orders of magnitude lower.", "collisions_per_site_and_s_at_10_Pa": [4300.0, 3900.0, 3600.0], "log10_chance_per_collision_if_the_way_in_is_free": {"rev-vdW-DF2": [0.0, 0.0, 0.0], "r²SCAN+rVV10": [0.0, 0.0, 0.0], "optB88-vdW": [0.0, 0.0, 0.0], "RPBE": [-9.0, -8.2, -7.6], "range": [9.0, 8.2, 7.6], "range_without_RPBE": [0.0, 0.0, 0.0]}}}, "in_rev-vdW-DF2": {"apart": {"Ir(MeCp)(chd)*": "C to 1 Ir", "H*": "H to 1 Ir"}, "along_the_path": {"before": {"eV_against_the_top_on_the_structures_mesh": -0.08, "parting_C21–H23_Å": 1.22, "bonded": "H to 1 Ir"}, "top": {"eV_against_the_top_on_the_structures_mesh": 0.0, "parting_C21–H23_Å": 1.49, "bonded": "H to 1 Ir"}, "after": {"eV_against_the_top_on_the_structures_mesh": -0.48, "parting_C21–H23_Å": 2.76, "bonded": "H to 1 Ir"}}, "at_the_top": {"bonds_to_the_slab_Å": {"H23–Ir(s)": [1.69]}, "own_bonds_Å": {"Ir1–C6": 2.24, "C2–C6": 1.49, "Ir1–C7": 2.21, "C6–C7": 1.44, "Ir1–C9": 2.19, "C7–C9": 1.43, "Ir1–C11": 2.21, "C9–C11": 1.44, "Ir1–C13": 2.24, "C6–C13": 1.44, "C11–C13": 1.44, "Ir1–C15": 2.16, "Ir1–C17": 2.18, "C15–C17": 1.43, "Ir1–C19": 2.15, "C17–C19": 1.43, "C19–C21": 1.44, "C21–C24": 1.52, "Ir1–C27": 2.21, "C15–C27": 1.43, "C24–C27": 1.51}, "bader_charge_e": 0.64, "bader_charges_e": {"Ir1": 0.55, "C2": 0.04, "C6": -0.06, "C7": -0.1, "C9": -0.1, "C11": -0.1, "C13": -0.08, "C15": -0.09, "C17": -0.08, "C19": -0.09, "C21": -0.03, "C24": 0.08, "C27": -0.08}, "work_function_eV": {"the_layer_alone": 6.11, "with_it": 4.04}, "wavenumbers_cm-1": "483i 18 24 34 46 56 75 92 128 136 153 203 242 299 335 339 358 374 395 407 479 537 560 569 594 605 616 705 793 813 820 835 850 866 877 893 900 907 910 934 949 959 999 1011 1012 1025 1026 1043 1065 1069 1109 1126 1182 1215 1220 1277 1290 1320 1346 1356 1366 1374 1382 1410 1418 1423 1434 1444 1458 1557 2915 2939 2992 3015 3022 3052 3058 3066 3090 3108 3120 3136 3146 3157", "to_the_nearest_spectators_Å": ["H8–O(l) 2.47", "H20–O(l) 2.65", "H25–O(l) 2.91"], "structure_Å": "Ir1 0.00 0.00 4.99; C2 2.49 1.91 3.81; H3 3.29 1.18 3.98; H4 2.92 2.92 3.87; H5 2.12 1.78 2.78; C6 1.38 1.76 4.80; C7 0.01 2.17 4.62; H8 -0.38 2.59 3.69; C9 -0.72 1.90 5.81; H10 -1.78 2.11 5.98; C11 0.19 1.31 6.76; H12 -0.06 1.00 7.78; C13 1.48 1.23 6.14; H14 2.38 0.82 6.59; C15 -0.22 -2.12 5.34; H16 0.11 -2.56 6.28; C17 0.69 -1.93 4.26; H18 1.73 -2.26 4.31; C19 0.24 -1.11 3.17; H20 0.97 -0.73 2.46; C21 -1.17 -0.91 2.91; H22 -1.46 0.05 2.47; H23 -1.37 -1.61 1.60; C24 -2.17 -1.65 3.79; H25 -3.14 -1.13 3.76; H26 -2.32 -2.69 3.44; C27 -1.54 -1.57 5.16; H28 -2.19 -1.53 6.03; Ir(s) -1.40 -1.61 -0.09; O(l) -0.11 2.27 1.25; O(l) 2.60 -2.42 1.24; O(l) -4.15 -0.07 1.25"}}, "notes": ["In RPBE the reactant lies above the free molecule at this structure, so barriers and rates from that state mean little there."], "doubts": ["The barrier to getting through the layer from the gas has no estimate here, and may be what limits this step."], "run_times": ["a search for a fragment's layers with the learned potential PET-MAD (179 atoms): 2,130 s on 16 vCPUs (AMD EPYC).", "anneals by molecular dynamics, and relaxations with a learned potential, and not DFT (158 atoms): 141 s on one shared H100.", "relaxations with a learned potential, and not DFT (158 atoms): 1 s on one shared H100.", "rev-vdW-DF2 relaxation of a slab in our DFT code, 4 runs (158 atoms): 162 to 243 s each on 16 vCPUs (AMD EPYC).", "a run of our DFT code that needed more memory, 3 runs (158 to 186 atoms): 204 to 385 s each on 16 vCPUs (AMD EPYC).", "rev-vdW-DF2 single point on a slab in our DFT code, with a search for lower electronic states, 2 runs (158 atoms): 683 to 793 s each on 32 vCPUs (AMD EPYC).", "a search for a fragment's poses with the learned potential PET-MAD (178 atoms): 1,003 s on 16 vCPUs (AMD EPYC).", "a search for a step's saddles with the learned potential PET-MAD, 2 runs (178 to 186 atoms): 1,898 to 4,944 s each on 16 vCPUs (AMD EPYC, Intel Xeon).", "a search for a fragment's poses among spectators with the learned potential PET-MAD (186 atoms): 926 s on 16 vCPUs (Intel Xeon).", "rev-vdW-DF2 search for a saddle and its ends in our DFT code, with the learned potential PET-MAD choosing the steps (186 atoms): 12,367 s on 16 vCPUs (Intel Xeon).", "r²SCAN+rVV10 single point on a slab in our DFT code, with a search for lower electronic states, 2 runs (158 to 186 atoms): 733 to 1,085 s each on 16 vCPUs (AMD EPYC).", "optB88-vdW single point on a slab in our DFT code, with a search for lower electronic states, 2 runs (158 to 186 atoms): 217 to 354 s each on 16 vCPUs (AMD EPYC).", "RPBE single point on a slab in our DFT code, with a search for lower electronic states, 2 runs (158 to 186 atoms): 166 to 397 s each on 16 vCPUs (AMD EPYC).", "rev-vdW-DF2 single point on a slab in our DFT code, with a search for lower electronic states (158 atoms): 92 s on 16 vCPUs (AMD EPYC).", "a run of our DFT code that needed more memory (186 atoms): 1,093 s on 32 vCPUs (AMD EPYC).", "rev-vdW-DF2 single point on a slab in our DFT code, with a search for lower electronic states (186 atoms): 1,061 s on 60 vCPUs (Intel Xeon).", "rev-vdW-DF2 force constants of an adsorbate by finite differences in our DFT code, 5 runs (186 atoms): 2,357 to 9,941 s each on 16 vCPUs (AMD EPYC, Intel Xeon)."]}